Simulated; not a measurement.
{"formula": "Li6CuF12", "space_group": "R-3", "property": "orbital make-up of the electronic states", "method": {"name": "r²SCAN, with Löwdin's projections of the states", "program": "our DFT code", "known_error": "In our tests on 61 crystals, our DFT code and VASP agreed within 0.05 eV on a centre and 1 point on a share nine times in ten, but another choice of orbitals often changes a share by 10 to 60% of itself, and typically moves a centre by 0.1 eV, or by 0.3 for an early metal's d and 0.7 for a metal's p."}, "notes": ["Our DFT code projects the states on free atoms' orbitals, made orthogonal by Löwdin's method, and our own script averages over energy, so counts and shares are approximate.", "A shell's centre is the mean energy of the middle 80% of its filled states, over all its element's atoms, and its marks are the means around their 10% and 90% points. Its count includes its share of the bonds, so a formally empty shell has one too.", "What a shell has below the lowest energy that is counted, as in the 2s bands of N, O and F, is left out, so its count can be short.", "Energies are from the Fermi level, and states are counted down to −12 eV. A shell may have gaps between its marks, so its centre is a mean and needn't be a level. Weight in a distant band can pull a mark far out, and the centre too.", "Densities of states are of both spins, and are converged to about 5%, except beside narrow peaks and in dips. Those at the Fermi level are averaged over about 0.1 eV, so beside a steep edge they take in its tail.", "The rest of the states lies in shells that aren't named, such as most elements' outer s, or in no orbital, as between the atoms. Most metals' empty p shells aren't projected on, so their neighbours' counts and shares take in part of that weight.", "The remaining notes are on the crystal's structure and ground state.", "Without a U, r²SCAN can turn an insulating oxide or halide with moments into a metal.", "r²SCAN can give a metal moments that are too large, or that the real one lacks, and can choose the wrong order."], "values": {"filled_shells": {"Cu 3d": {"electrons_per_atom": 8.5, "centre_eV": -5.26, "lower_mark_eV": -6.2, "upper_mark_eV": -2.0}, "F 2p": {"electrons_per_atom": 5.6, "centre_eV": -1.75, "lower_mark_eV": -4.2, "upper_mark_eV": -0.6}}, "states_at_the_fermi_level_per_eV_per_atom": 0.59, "mean_states_per_eV_per_atom_in_ranges_from_the_fermi_level": {"−1.5 to 0 eV": 1.12, "−0.3 to 0 eV": 0.49, "0 to 0.3 eV": 0.17, "0 to 1.5 eV": 0.18}, "shares_at_the_fermi_level_percent": {"F 2p": 99, "the rest": 1}, "states_at_the_fermi_level_per_eV_per_atom_of_its_element": {"Cu 3d": 0.038, "F 2p": 0.92}}, "structure": {"cell": {"a": 8.694, "c": 8.649}, "sites": [["Li", "18f", 0.0158, 0.2339, 0.6249], ["Cu", "3a", 0, 0, 0], ["F", "18f", -0.0016, 0.8318, 0.1184], ["F", "18f", 0.0141, 0.2184, 0.3941]], "relaxed_in": "r²SCAN", "starting_structure": "a calculated one from the Alexandria database"}, "ground_state": {"method": "r²SCAN", "program": "our DFT code", "energy_above_hull_meV_per_atom": 112, "magnetic_order": "ferromagnetic"}, "notes_on_the_results": {"notes": ["Within 1.5 eV of the Fermi level the density of states, per eV and atom and averaged over about 0.1 eV, is highest (1.76) at −0.85 eV. It stays above half of that from −2.63 to −0.48 eV, which reaches beyond those 1.5 eV. Within 1.5 eV of the Fermi level it is lowest (0.000) at the upper end of that range.", "The remaining notes are on the crystal's structure and ground state.", "The ground state's Fermi level lies about 0.1 eV below a gap of about 0.3 eV, with 1 hole between them for every 19 atoms."]}, "run_times": {"this_property": ["Our DFT code, r²SCAN single point with density of states (19 atoms, 6×6×6 k-mesh, 12×12×12 k-mesh for the density of states, spin-polarised): 89 s on 16 vCPUs (Intel Xeon)."]}}